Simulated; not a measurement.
{"formula": "RbNaFe2Br8", "space_group": "C2/m", "property": "phonon spectrum", "method": {"name": "harmonic phonons by finite displacements in r²SCAN+U+rVV10", "program": "Our DFT code for the forces and phonopy 4.13 for the interpolation, with our own scripts for the force constants and sums", "known_error": "In our tests of r²SCAN, 11 of 136 crystals with a measured structure had an imaginary mode, and in 7 crystals whose lowest mode was at 20i to 73i cm⁻¹, VASP's lay within 9 cm⁻¹ of it."}, "notes": ["The force constants are from frozen waves at 8 distinct wavevectors, on a superlattice that is at least 13 Å across.", "Its magnetic state has less symmetry than its space group, as has any distortion that comes with it, which can split modes, and where it makes two kinds of one named point, the softer is listed.", "The LO–TO splitting is from Born charges and ε∞ found by perturbation theory in our DFT code with PBEsol+U, on the crystal as relaxed in PBEsol+U, with a U of 3.5 eV on Fe, so the longitudinal modes and the highest frequency are less sure than the rest.", "The optical frequencies at Γ are without the shift of the longitudinal modes.", "The zone's boundary is listed only where a wave doubles the cell.", "The dispersion's lines are in the reciprocal axes of the conventional cell, and run from Γ up to the wave that doubles the primitive cell. A point with * is interpolated, which is least sure for the lowest branches, and can make a real mode imaginary. At ζ = 0 the longitudinal modes have their shift for that direction. A mode with * that lies below the lowest calculated one may be the interpolation's own error. The moments make some equivalent directions unlike. Each line is only one of those, and its indices don't say which.", "A negative frequency is an imaginary one.", "Wavevectors q are in the reciprocal axes of the conventional cell.", "The remaining notes are on the crystal's structure and ground state.", "In our tests on five chlorides and bromides, the gap in r²SCAN with a U was up to 1.5 eV too narrow.", "r²SCAN+U+rVV10 can choose the wrong magnetic order, or give one to a crystal that really has none."], "caution": "Some of these results are doubtful; see the notes after them.", "structure": {"cell": {"a": 10.872, "b": 7.713, "c": 9.928, "beta": 99.39}, "sites": [["Rb", "2a", 0, 0, 0], ["Na", "2c", 0, 0, 0.5], ["Fe", "4i", 0.4051, 0, 0.7213], ["Br", "4i", 0.2673, 0, 0.5145], ["Br", "4i", 0.317, 0, 0.922], ["Br", "8j", 0.0363, 0.2538, 0.7249]], "relaxed_in": "r²SCAN+U+rVV10 (U = 2.5 eV on Fe)", "starting_structure": "a calculated one from the Alexandria database"}, "values": {"has_imaginary_modes": true, "most_imaginary_frequency_cm-1": -20, "most_imaginary_at": "q = (1, 0, 0)", "highest_frequency_cm-1": 317, "optical_frequencies_at_gamma_cm-1": [-20, 17, 25, 25, 37, 45, 47, 48, 53, 63, 68, 68, 76, 77, 79, 80, 83, 88, 90, 93, 100, 104, 137, 162, 169, 202, 206, 272, 275, 278, 283, 298, 312], "highest_longitudinal_frequency_at_gamma_cm-1": 315, "frequencies_at_zone_boundary_cm-1": {"q = (1, 0, 0)": [-20, 11, 19, 27, 31, 37, 37, 40, 48, 49, 49, 50, 57, 65, 65, 70, 76, 78, 78, 79, 84, 89, 92, 103, 105, 137, 159, 175, 201, 204, 275, 276, 288, 296, 304, 309], "q = (0, 0, 1/2)": [-20, 10, 16, 18, 26, 29, 32, 34, 34, 37, 49, 56, 58, 70, 70, 71, 73, 86, 86, 87, 89, 90, 90, 92, 111, 137, 164, 172, 202, 206, 271, 275, 280, 280, 313, 317], "q = (1, 0, 1/2)": [-18, 23, 25, 31, 33, 34, 37, 37, 41, 42, 52, 53, 59, 61, 65, 67, 74, 80, 82, 84, 86, 87, 92, 95, 111, 137, 161, 175, 202, 204, 275, 277, 288, 293, 304, 311], "q = (1/2, 1/2, 0)": [-12, 17, 21, 24, 34, 36, 38, 39, 43, 44, 49, 55, 61, 61, 62, 65, 80, 83, 83, 86, 88, 90, 95, 98, 101, 143, 159, 173, 200, 204, 276, 278, 281, 293, 304, 308], "q = (1/2, 1/2, 1/2)": [13, 13, 19, 28, 28, 36, 37, 42, 45, 47, 48, 53, 57, 62, 68, 72, 74, 78, 83, 88, 88, 91, 92, 97, 104, 139, 159, 173, 200, 204, 275, 278, 284, 289, 306, 309]}, "dispersion_cm-1": {"(ζ, 0, 0)": {"ζ = 0": [-19, 0, 0, 0, 17, 25, 30, 37, 45, 47, 50, 53, 63, 68, 68, 76, 78, 79, 80, 84, 88, 90, 93, 100, 104, 137, 163, 176, 202, 206, 272, 275, 278, 292, 303, 312], "ζ = 1/2*": [-22, 11, 16, 21, 27, 33, 36, 36, 43, 44, 51, 52, 55, 63, 69, 71, 78, 79, 80, 87, 88, 89, 92, 97, 105, 137, 162, 175, 203, 205, 273, 276, 283, 294, 303, 311], "ζ = 1": [-20, 11, 19, 27, 31, 37, 37, 40, 48, 49, 49, 50, 57, 65, 65, 70, 76, 78, 78, 79, 84, 89, 92, 103, 105, 137, 159, 175, 201, 204, 275, 276, 288, 296, 304, 309]}, "(0, ζ, 0)": {"ζ = 0": [-16, 0, 0, 0, 17, 25, 27, 37, 45, 47, 48, 53, 63, 68, 68, 76, 77, 80, 83, 86, 89, 90, 93, 100, 104, 149, 162, 169, 202, 206, 272, 278, 283, 290, 298, 312], "ζ = 1/2*": [-5, 14, 26, 27, 29, 32, 38, 40, 43, 47, 51, 55, 57, 61, 62, 70, 77, 81, 83, 87, 88, 90, 93, 100, 101, 144, 159, 173, 201, 202, 277, 279, 284, 289, 303, 307], "ζ = 1": [-20, 11, 19, 27, 31, 37, 37, 40, 48, 49, 49, 50, 57, 65, 65, 70, 76, 78, 78, 79, 84, 89, 92, 103, 105, 137, 159, 175, 201, 204, 275, 276, 288, 296, 304, 309]}, "(0, 0, ζ)": {"ζ = 0": [-19, 0, 0, 0, 17, 25, 25, 37, 45, 47, 49, 53, 63, 68, 68, 76, 78, 79, 80, 83, 88, 90, 93, 100, 108, 137, 164, 172, 202, 206, 272, 275, 278, 283, 312, 315], "ζ = 1/4*": [-19, 8, 8, 17, 20, 24, 27, 34, 42, 42, 51, 53, 62, 66, 70, 72, 76, 83, 83, 85, 87, 90, 92, 96, 110, 137, 164, 172, 202, 206, 271, 275, 279, 282, 312, 316], "ζ = 1/2": [-20, 10, 16, 18, 26, 29, 32, 34, 34, 37, 49, 56, 58, 70, 70, 71, 73, 86, 86, 87, 89, 90, 90, 92, 111, 137, 164, 172, 202, 206, 271, 275, 280, 280, 313, 317]}}, "density_of_states": {"bin_width_cm-1": 20, "percent_of_modes": [5, 15, 14, 13, 18, 3, 2, 2, 4, 0, 6, 0, 0, 6, 5, 6], "percent_imaginary": 2.3}, "mean_frequency_cm-1": null, "zero_point_energy_meV_per_atom": null, "vibrational_entropy_J_per_K_mol_atoms": null, "isochoric_heat_capacity_J_per_K_mol_atoms": null}, "ground_state": {"method": "r²SCAN+U+rVV10", "program": "our DFT code", "energy_above_hull_meV_per_atom": 34, "magnetic_order": "antiferromagnetic"}, "notes_on_the_results": {"notes": ["There are imaginary modes at 6 of the 8 wavevectors that were calculated. The lowest calculated mode is 20i cm⁻¹ at the zone-boundary point q = (1, 0, 0). It has 59% of its kinetic energy on Br and 40% on Rb. Rb moves furthest. So the crystal would probably distort at 0 K, unless zero-point motion prevents it. Heat can make such a structure stable, which harmonic phonons can't show.", "The sums over the modes don't count as values, since they need every mode to be real. With every imaginary mode, which is 2.3% of all, taken as a real one of the same size, the sums over the zone give a mean frequency of 113 cm⁻¹, a zero-point energy of 21.0 meV per atom, and at 298 K an entropy of 49.5 and a heat capacity of 24.0 J/(K·mol of atoms). The lowest gap in the spectrum runs from 111 to 137 cm⁻¹.", "The forces are those of its calculated antiferromagnetic order at 0 K."]}, "run_times": {"this_property": ["Our DFT code, r²SCAN+U+rVV10 single point, 178 runs (spin-polarised): from 12 s (24 atoms, 32 k-points) to 2.1 min (48 atoms, 16 k-points) on 16 vCPUs, summing to 2.5 h.", "Our DFT code, PBEsol+U single point (24 atoms, 12 k-points, spin-polarised): 26 s on 4 vCPUs (Intel Xeon).", "Our DFT code, PBEsol+U relaxation, 3 runs (24 atoms, spin-polarised): from 14 s (12 k-points, 9 steps) to 33 s (54 k-points, 2 steps) on 16 vCPUs, summing to 70 s.", "Our DFT code, PBEsol+U single point with band energies, 2 runs (24 atoms, 54 k-points, spin-polarised): 35 s (bands at 23 k-points) and 1.7 min (bands at 66 k-points) on 16 vCPUs (Intel Xeon).", "Our DFT code, PBEsol+U DFPT permittivity and Born charges with their ground state (24 atoms, 24 k-points, further k-points of its own for the field's response, spin-polarised): 2.6 min on 16 vCPUs (Intel Xeon).", "phonopy, phonon spectrum and thermal properties from given force constants (12 atoms): 4 s on 4 vCPUs (AMD EPYC).", "phonopy, phonon density of states from given force constants (12 atoms): 3 s on 4 vCPUs (AMD EPYC).", "phonopy, phonon dispersion from given force constants (12 atoms): 2 s on 4 vCPUs (AMD EPYC).", "Together these used 41 vCPU-hours."]}}